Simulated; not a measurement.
{"formula": "Ba2LaV3O11", "space_group": "P2_1/c", "property": "orbital make-up of the electronic states", "method": {"name": "r²SCAN, with Löwdin's projections of the states", "program": "our DFT code", "known_error": "In our tests on 61 crystals, our DFT code and VASP agreed within 0.05 eV on a centre and 1 point on a share nine times in ten, but another choice of orbitals often changes a share by 10 to 60% of itself, and typically moves a centre by 0.1 eV, or by 0.3 for an early metal's d and 0.7 for a metal's p."}, "notes": ["Our DFT code projects the states on free atoms' orbitals, made orthogonal by Löwdin's method, and our own script averages over energy, so counts and shares are approximate.", "A shell's centre is the mean energy of the middle 80% of its filled states, over all its element's atoms, and its marks are the means around their 10% and 90% points. Its count includes its share of the bonds, so a formally empty shell has one too.", "What a shell has below the lowest energy that is counted, as in the 2s bands of N, O and F, is left out, so its count can be short.", "Energies are from the valence-band top, and states are counted down to −12 eV, or −17 for Ba 5p. A shell may have gaps between its marks, so its centre is a mean and needn't be a level. Weight in a distant band can pull a mark far out, and the centre too.", "The shares of the highest filled and the lowest empty state are means over any states that are degenerate with them. Those within 0.3 eV can differ, since a flatter band nearby can outweigh that state.", "The rest of the states lies in shells that aren't named, such as most elements' outer s, or in no orbital, as between the atoms. Most metals' empty p shells aren't projected on, so their neighbours' counts and shares take in part of that weight.", "The empty d shell of Ba is projected on for the shares, and not for the counts.", "The d shells of Ba and La are wide enough to take in part of the neighbours' states, so their weight in the filled states can be too high.", "The f shell of La is empty in the free atom, so its count is mixed in from other states, and its weight in the filled states depends much on the projection.", "These states are calculated without spin–orbit coupling, which would split Ba 5p.", "The remaining notes are on the crystal's structure and ground state.", "In our tests on thirteen oxides of pentavalent V, the gap in r²SCAN was from 13% narrower than the measured one to 30% wider, and more often wider."], "values": {"filled_shells": {"Ba 5p": {"electrons_per_atom": 6.0, "centre_eV": -9.9, "lower_mark_eV": -10.0, "upper_mark_eV": -9.3}, "La 5d": {"electrons_per_atom": 1.1, "centre_eV": -2.39, "lower_mark_eV": -3.3, "upper_mark_eV": -0.8}, "La 4f": {"electrons_per_atom": 0.2, "centre_eV": -1.42, "lower_mark_eV": -2.7, "upper_mark_eV": -0.3}, "V 3d": {"electrons_per_atom": 3.0, "centre_eV": -2.7, "lower_mark_eV": -3.5, "upper_mark_eV": -1.8}, "O 2p": {"electrons_per_atom": 4.8, "centre_eV": -1.68, "lower_mark_eV": -3.2, "upper_mark_eV": -0.3}}, "shares_within_0.3_eV_of_the_valence_band_top_percent": {"O 2p": 95, "Ba 5d": 1, "V 3d": 1, "the rest": 2}, "shares_within_0.3_eV_of_the_conduction_band_bottom_percent": {"V 3d": 69, "O 2p": 23, "La 5d": 2, "Ba 5d": 2, "La 4f": 1, "the rest": 3}, "shares_of_the_highest_filled_state_percent": {"O 2p": 97, "La 4f": 1, "the rest": 1}, "shares_of_the_lowest_empty_state_percent": {"V 3d": 71, "O 2p": 21, "La 5d": 2, "Ba 5d": 2, "the rest": 4}}, "structure": {"cell": {"a": 12.465, "b": 7.796, "c": 11.313, "beta": 103.1}, "sites": [["Ba", "4e", 0.0535, 0.2469, 0.3887], ["Ba", "4e", 0.2624, 0.7269, 0.9403], ["La", "4e", 0.4984, -0.0002, 0.2093], ["V", "4e", 0.1802, 0.0205, 0.1714], ["V", "4e", 0.1833, 0.0199, 0.6702], ["V", "4e", 0.4011, 0.2462, 0.4754], ["O", "4e", 0.1075, 0.5575, 0.7671], ["O", "4e", 0.1113, 0.5608, 0.0389], ["O", "4e", 0.1217, 0.5529, 0.5334], ["O", "4e", 0.126, 0.5553, 0.2792], ["O", "4e", 0.1657, 0.2497, 0.6667], ["O", "4e", 0.282, 0.14, 0.4459], ["O", "4e", 0.3105, 0.5574, 0.7137], ["O", "4e", 0.3142, 0.555, 0.193], ["O", "4e", 0.3834, 0.0365, 0.972], ["O", "4e", 0.4804, 0.2088, 0.3698], ["O", "4e", 0.4817, 0.2082, 0.6199]], "relaxed_in": "r²SCAN", "starting_structure": "a calculated one from the Materials Project"}, "ground_state": {"method": "r²SCAN", "program": "our DFT code", "energy_above_hull_meV_per_atom": 6, "magnetic_order": "none"}, "notes_on_the_results": {"notes": ["The highest energy at which Ba 5p holds most of the states is −9.61 eV, and the next band begins 5.50 eV above that."]}, "run_times": {"this_property": ["Our DFT code, r²SCAN single point with density of states, 2 runs (68 atoms, 36 k-points, 175-point k-mesh for the density of states): 10 to 11 min each on 16 vCPUs (Intel Xeon).", "Of these, the runs added for the analysis of the shells (methods run: r²SCAN) used 3.0 vCPU-hours.", "Of these, the runs added for the analysis of the band edges (methods run: r²SCAN) used 2.7 vCPU-hours.", "A calculation may also rest on runs that weren't added for it."]}}